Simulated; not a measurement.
{"material": "AlN with Zn on 16.7% of the cation sites and Hf on 16.7% of the cation sites, as a (0001) film at +1% biaxial strain", "series": ["AlN with 8 X on cation sites and 8 Hf on cation sites, in a cell of 48 formula units, as a film at +1% strain: the element X changes", "AlN with 8 Zn on cation sites and 8 X on cation sites, in a cell of 48 formula units, as a film at +1% strain: the element X changes", "AlN with n Zn on cation sites and n Hf on cation sites, in a cell of 48 formula units, as a film at +1% strain: the number n changes", "AlN with 8 Zn on cation sites and 8 Hf on cation sites, in a cell of 48 formula units, as a film: the strain changes"], "method": "Plane-wave PAW DFT in our DFT code, with static nuclei, in a neutral periodic cell of 48 formula units, Al32Zn8Hf8N48. Structures were searched with the learned potential PET-MAD, which also proposed the steps, and relaxed on r²SCAN+rVV10's forces at the k-point (¼, ¼, ¼). Values in r²SCAN, PBEsol and LDA are each relaxed again in that functional, on its own lattice, and HSE06's are single points on the r²SCAN+rVV10 structures. Energies, gaps and charges are taken on four k-points that include Γ, after a search for lower electronic states, which also tries spin in the main method, and in the others if the gap is narrow. A gap is between the last filled and the first empty level there, a defect's included. The smooth cutoff is centred at 570 eV, or 510 eV in HSE06. The film is a bulk cell with no surfaces, whose plane is held at this strain from the same composition's stress-free wurtzite phase (positive is tensile). Its height is free. The cations are in one fixed quasi-random arrangement. Coordinations are Hoppe's effective ones, with their weighted bond lengths. The layered structure is the wurtzite's own cell, relaxed with each column's mean buckling held at zero, so it needn't be a minimum. Two cells' levels are lined up by the mean electrostatic potential at their N atoms. There is no vibrational, surface or interface energy.", "known_errors": ["The checks against measurements give mean differences, for r²SCAN+rVV10 unless another method is named. Our marks were set beforehand. A value's is in brackets, and changes between compositions or stresses have to be within 50% of their size, with 80% going the right way.", "The lattice constant a, against AlScN and GaScN films: 0.8% off on 13 values (mark 1%); the changes are 31% off; 9 of 9 go the right way. This met our marks.", "The ratio c/a, against AlScN, AlBN, GaScN and ZnMgO films: 0.9% off on 20 values (mark 1.5%); the changes are 33% off; 12 of 12 go the right way. This met our marks.", "The HSE06 gap, against AlScN, AlBN, AlYN and ZnMgO films: 12% off on 13 values (mark 10%); the changes are 39% off; 7 of 8 go the right way. This missed our marks.", "The dopant's share past which rock salt is lower than wurtzite, against where it first appears in films: 33% off on 4 values (mark 25%). This missed our marks. It's 49% against 35 to 40% in AlScN, 37% against 58% in ZnMgO, and 19% against 30% in AlCrN.", "Other dopants weren't checked, nor the effects of vacancies or strain.", "VASP's r²SCAN+rVV10 differs by 1% on 7 energies (of 339 meV per formula unit on average).", "In undoped crystals, on 33 energies (of 350 meV per formula unit on average), the differences from the RPA are 3% for r²SCAN+rVV10, 5% for r²SCAN, 9% for PBEsol, 6% for LDA and 4% for HSE06.", "A doped cell's stress-free phases are searched twice, the second time harder. So a lower form may remain.", "Another quasi-random arrangement of the dopants changed 36 energies between phases by 5% on average, and 27 meV per formula unit at most."], "energy_over_the_wurtzite_phase_meV_per_formula_unit": {"layered hexagonal (held flat)": {"r²SCAN+rVV10": 254.9, "r²SCAN": 261.7, "PBEsol": 224.0, "LDA": 227.0, "HSE06": 261.0, "methods_agree_on_the_sign": "yes"}}, "lowest_of_these": {"r²SCAN+rVV10": "wurtzite", "r²SCAN": "wurtzite", "PBEsol": "wurtzite", "LDA": "wurtzite", "HSE06": "wurtzite"}, "changes": {"from": "AlN with Zn on 16.7% of the cation sites and Hf on 16.7% of the cation sites, as a (0001) film at 0% biaxial strain", "the layered hexagonal (held flat) phase's energy over the wurtzite phase's, in meV per formula unit": {"r²SCAN+rVV10": -61.4, "r²SCAN": -60.0, "PBEsol": -59.7, "LDA": -62.4, "HSE06": -60.4, "methods_agree_on_the_sign": "yes"}, "the wurtzite phase's gap, in eV": {"r²SCAN+rVV10": 0.07, "r²SCAN": 0.06, "PBEsol": 0.05, "LDA": 0.04, "HSE06": 0.08, "methods_agree_on_the_sign": "yes"}, "the wurtzite phase's last filled and first empty levels, in eV": {"HSE06": [-0.01, 0.07]}}, "phases": {"wurtzite": {"search": "PET-MAD relaxed 17 starts, of which 17 kept this phase, and r²SCAN+rVV10 refined 1.", "r²SCAN+rVV10": {"a_A": 3.246, "c_A": 5.006, "c_over_a": 1.542, "mean_u": 0.3912, "least_and_most_buckling_of_a_column_A": [0.32, 0.65], "volume_per_cation_site_A3": 22.83, "by_element": {"Al": {"coordination": 3.9, "bond_A": 1.906, "bader_charge_e": 2.5}, "Zn": {"coordination": 3.9, "bond_A": 2.045, "bader_charge_e": 1.09}, "Hf": {"coordination": 4.0, "bond_A": 2.051, "bader_charge_e": 2.34}, "N": {"coordination": 3.8, "bond_A": 1.943, "bader_charge_e": -2.23}}, "mean_stress_in_the_plane_GPa": 3.3}, "r²SCAN": {"a_A": 3.251, "c_A": 5.019}, "PBEsol": {"a_A": 3.251, "c_A": 5.002}, "LDA": {"a_A": 3.225, "c_A": 4.955}, "gap_eV": {"r²SCAN+rVV10": 2.46, "r²SCAN": 2.49, "PBEsol": 2.07, "LDA": 2.02, "HSE06": 3.28}}, "layered hexagonal (held flat)": {"r²SCAN+rVV10": {"a_A": 3.246, "c_A": 4.551, "c_over_a": 1.402, "mean_u": 0.5, "least_and_most_buckling_of_a_column_A": [0.0, 0.0], "volume_per_cation_site_A3": 20.76, "by_element": {"Al": {"coordination": 3.6, "bond_A": 1.862, "bader_charge_e": 2.52}, "Zn": {"coordination": 3.5, "bond_A": 1.968, "bader_charge_e": 1.12}, "Hf": {"coordination": 4.3, "bond_A": 2.04, "bader_charge_e": 2.33}, "N": {"coordination": 3.6, "bond_A": 1.901, "bader_charge_e": -2.25}}, "mean_stress_in_the_plane_GPa": -19.2}, "r²SCAN": {"a_A": 3.251, "c_A": 4.57}, "PBEsol": {"a_A": 3.251, "c_A": 4.544}, "LDA": {"a_A": 3.225, "c_A": 4.497}, "gap_eV": {"r²SCAN+rVV10": 1.21, "r²SCAN": 1.27, "PBEsol": 0.84, "LDA": 0.73, "HSE06": 2.05}, "last_filled_and_first_empty_levels'_shifts_from_the_wurtzite_phase_eV": {"HSE06": [0.7, -0.53]}}}, "r²SCAN+rVV10_structure_of_the_wurtzite_phase": {"cell_A": [[9.737, 0.0, 0.0], [0.0, 11.244, 0.0], [0.0, 0.0, 10.011]], "fractional_positions": {"Al": "0.9930 0.0088 0.0001; 0.1647 0.2419 0.0021; 0.0019 0.1617 0.2515; 0.9935 0.0060 0.5027; 0.1619 0.2468 0.5042; 0.9985 0.1693 0.7505; 0.1686 0.4089 0.7486; 0.9989 0.6750 0.2577; 0.1626 0.9296 0.2509; 0.9961 0.4971 0.5151; 0.9867 0.6684 0.7479; 0.1637 0.9353 0.7530; 0.3300 0.1652 0.2545; 0.5038 0.4027 0.2509; 0.5045 0.2438 0.5078; 0.3370 0.4922 0.0041; 0.5058 0.7547 0.9916; 0.5018 0.9280 0.2568; 0.5109 0.7570 0.5071; 0.4994 0.9170 0.7494; 0.8316 0.2394 0.9957; 0.6665 0.1581 0.2548; 0.6686 0.9981 0.5009; 0.8326 0.2439 0.5060; 0.6704 0.1599 0.7455; 0.8261 0.4109 0.7487; 0.6598 0.4992 0.9917; 0.8350 0.9252 0.2553; 0.6709 0.4995 0.5106; 0.8308 0.7557 0.5041; 0.6693 0.6686 0.7546; 0.8331 0.9213 0.7515", "Zn": "0.1654 0.4049 0.2535; 0.3396 0.9989 0.0039; 0.3399 0.0078 0.5001; 0.3306 0.1600 0.7444; 0.5033 0.4134 0.7464; 0.3441 0.6653 0.7553; 0.6673 0.9922 0.0007; 0.8255 0.7636 0.9995", "Hf": "0.9995 0.4957 0.9861; 0.1599 0.7620 0.9760; 0.1693 0.7598 0.5131; 0.5000 0.2442 0.9852; 0.3333 0.6700 0.2252; 0.3355 0.4930 0.4941; 0.8369 0.4095 0.2501; 0.6718 0.6704 0.2404", "N": "0.9972 0.0033 0.1925; 0.1622 0.2376 0.1910; 0.9957 0.1679 0.4416; 0.1504 0.4142 0.4550; 0.9969 0.0068 0.6907; 0.1526 0.2529 0.6902; 0.9978 0.1724 0.9418; 0.1793 0.4089 0.9421; 0.9975 0.5156 0.1913; 0.1525 0.7614 0.1934; 0.9955 0.6625 0.4518; 0.1483 0.9226 0.4388; 0.9963 0.4987 0.7086; 0.1531 0.7588 0.7193; 0.9898 0.6656 0.9343; 0.1537 0.9353 0.9403; 0.3329 0.0004 0.2121; 0.5039 0.2424 0.1970; 0.3328 0.1866 0.4419; 0.5197 0.4094 0.4412; 0.3324 0.9850 0.6951; 0.5123 0.2421 0.6941; 0.3214 0.1683 0.9481; 0.4983 0.4238 0.9514; 0.3451 0.4891 0.2005; 0.5052 0.7667 0.1863; 0.3455 0.6744 0.4377; 0.5146 0.9110 0.4421; 0.3219 0.4972 0.6923; 0.5124 0.7509 0.6929; 0.3394 0.6608 0.9790; 0.4993 0.9068 0.9347; 0.6688 0.9993 0.2068; 0.8331 0.2367 0.1894; 0.6702 0.1650 0.4449; 0.8344 0.4152 0.4546; 0.6686 0.9978 0.6897; 0.8332 0.2493 0.6933; 0.6786 0.1640 0.9329; 0.8190 0.4071 0.9457; 0.6610 0.4907 0.1874; 0.8448 0.7609 0.2083; 0.6700 0.6640 0.4464; 0.8353 0.9179 0.4469; 0.6792 0.5076 0.6956; 0.8308 0.7533 0.6926; 0.6602 0.6609 0.9489; 0.8454 0.9248 0.9356"}}, "run_times": ["one phase's search with PET-MAD, and its r²SCAN+rVV10 relaxations in our DFT code (96 atoms): 194 s on 4 vCPUs (AMD EPYC).", "one phase's search with PET-MAD, and its r²SCAN+rVV10 relaxations in our DFT code (96 atoms): 160 s on 8 vCPUs (AMD EPYC).", "one phase's r²SCAN+rVV10 relaxations in our DFT code as a clamped film, with starts and steps from PET-MAD (96 atoms): 553 s on 8 vCPUs (Intel Xeon).", "one route's r²SCAN+rVV10 relaxations and elastic bands in our DFT code, with starts and steps from PET-MAD (96 atoms): 677 s on 8 vCPUs (AMD EPYC 9755).", "r²SCAN+rVV10 single points in our DFT code, with a search for lower electronic states and Bader charges (96 atoms): 626 s on 8 vCPUs (AMD EPYC 9755).", "the phases, bands and saddle relaxed again in r²SCAN, in our DFT code, with steps from PET-MAD (96 atoms): 431 s on 8 vCPUs (AMD EPYC 9755).", "r²SCAN single points in our DFT code, with a search for lower electronic states (96 atoms): 220 s on 8 vCPUs (AMD EPYC 9755).", "the phases, bands and saddle relaxed again in PBEsol, in our DFT code, with steps from PET-MAD (96 atoms): 347 s on 8 vCPUs (AMD EPYC 9755).", "PBEsol single points in our DFT code, with a search for lower electronic states (96 atoms): 58 s on 8 vCPUs (AMD EPYC 9755).", "the phases, bands and saddle relaxed again in LDA, in our DFT code, with steps from PET-MAD (96 atoms): 335 s on 8 vCPUs (AMD EPYC 9755).", "LDA single points in our DFT code, with a search for lower electronic states (96 atoms): 49 s on 8 vCPUs (AMD EPYC 9755).", "HSE06 single points in our DFT code, with a search for lower electronic states (96 atoms): 60 s on one H100."]}